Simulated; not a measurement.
{"material": "amorphous Si₆₇La₃₃ oxynitride with 55% N", "family": "silicate glasses and oxynitrides", "design": {"base": "Si", "second": "La", "second_percent": 33, "third": null, "third_percent": 0, "fourth": null, "fourth_percent": 0, "nitrogen": 55}, "nominal_atomic_percent": {"La": 13.53, "N": 32.45, "O": 26.55, "Si": 27.47}, "method": "One cell of this glass, which learned potentials quenched from the melt and DFT then relaxed. One cell's values scatter about the glass's. Springs kept the hot anions from pairing. So fast a quench leaves more disorder than a real glass has, and the composition may really crystallise or unmix. VASP then calculated the cells in r²SCAN+rVV10 at one k-point, without spin. A cell counts as relaxed if no force is over 0.15 eV/Å. A learned potential proposes how the ions follow a strain or a field, and directions in which it slides are pinned. That can leave one cell's modulus a fifth too high. The moduli are Voigt's averages, an upper bound. Neighbours are counted within 1.32 times the cation's usual distance to its three nearest anions, and their means are over the cations. The mean bond length averages each kind of bond's median. The formation energy is from the elements' crystals and molecules, whose runs had their own cutoff and k-meshes, with no correction. ε∞ and the Born charges are plain r²SCAN's. The spectrum is VASP's r²SCAN+U, with a U of 3 eV on La's 4f shell, in Dudarev's form. It is of independent electrons on a 2×2×2 mesh, with the empty bands raised by HSE06's shift from r²SCAN+U's levels. Tauc's line is fitted where α is 30,000 to 200,000 per cm, and no gap is given where it ends well below the cells' lowest transitions. The index is at 633 nm, from ε∞ in a finite field, with that spectrum's dispersion.", "check_against_measurements": {"summary": "Against measurements on dense films and bulk glasses of oxides and oxynitrides, this method's mean error, and its root-mean-square error in a change, were: density 1% low and 5% (45 cases); Young's modulus 18% low and 21% (29 cases); index 1% high and 3% (34 cases); dielectric constant κ 3% low and 37% (76 cases); Tauc gap 13% low and 23% (31 cases, and 1 with no value). Over amorphous materials of all sorts, they were 1% high and 2% for 50 bond lengths, and 1% high and 13% for 53 coordination numbers. No formation energy or thermal conductivity was compared. Those cases had no U on La, so the Tauc gap and the index with it haven't been compared with measurements.", "properties": {"density": {"bar": "met", "least_change_taken_as_resolved": "12%"}, "Young's modulus": {"bar": "missed, with an error in a change of 21% (23% among films), against a bar of 11% and 64% for predicting no change", "least_change_taken_as_resolved": "26%"}, "refractive index": {"bar": "missed, with an error in a change of 4.1% among films, against a bar of 3.5% and 19% for predicting no change", "least_change_taken_as_resolved": "7%"}, "dielectric constant κ": {"bar": "missed, with an error in a change of 37% (45% among films), against a bar of 15% and 90% for predicting no change", "least_change_taken_as_resolved": "45%"}, "Tauc gap": {"bar": "missed, with an error in a change of 23%, against a bar of 9% and 39% for predicting no change", "least_change_taken_as_resolved": "26%"}, "mean bond length": {"bar": "missed, with an error in a change of 2.7% among films, against a bar of 2% and 22% for predicting no change", "least_change_taken_as_resolved": "4%"}, "mean coordination number": {"bar": "missed, with an error in a change of 13% (15% among films), against a bar of 10% and 69% for predicting no change", "least_change_taken_as_resolved": "17%"}}}, "known_limit": "In the comparison with measurements, five of nine films with much La or Zr had a calculated κ of 1.6 to 1.8 times the measured one, though two of LaLuO₃ had a third too little. So a rise in κ that comes from adding either may not be real.", "atoms_in_the_cell": {"La": 14, "N": 34, "O": 28, "Si": 29}, "density_g_per_cm3": 4.343, "youngs_modulus_gpa": 111.059, "mean_coordination": 4.907, "mean_bond_length_angstrom": 2.089, "formation_energy_ev_per_atom": -2.186, "static_dielectric_constant": 14.021, "refractive_index": 2.024, "tauc_gap_ev": 3.825, "bulk_modulus_gpa": 103.344, "shear_modulus_gpa": 42.039, "electronic_dielectric_constant": 3.957, "hse06_gap_between_levels_at_gamma_ev": 4.05, "failures": [], "structure_from_the_learned_potential": {"cubic_cell_side_angstrom": 11.216, "positions_angstrom": {"La": [[7.954, 1.508, 8.36], [10.679, 4.087, 8.567], [5.096, 1.317, 0.949], [6.763, 9.956, 6.793], [0.59, 1.664, 5.23], [0.093, 6.184, 11.083], [9.382, 2.288, 0.607], [3.67, 0.604, 8.612], [6.939, 2.207, 4.698], [1.154, 9.98, 10.82], [2.792, 7.469, 2.461], [0.007, 6.255, 4.524], [2.286, 8.586, 6.776], [8.328, 5.603, 2.248]], "N": [[8.108, 5.316, 5.115], [4.68, 3.178, 2.737], [6.366, 3.751, 9.251], [4.081, 10.523, 2.315], [10.545, 4.348, 2.855], [9.695, 10.07, 1.971], [1.23, 5.548, 9.068], [5.834, 8.515, 9.127], [0.04, 0.6, 0.587], [9.481, 2.852, 5.13], [2.665, 1.281, 1.211], [8.768, 4.459, 10.83], [3.549, 3.515, 8.022], [9.319, 7.65, 3.347], [6.936, 7.873, 5.152], [10.453, 1.497, 3.021], [1.657, 1.278, 9.861], [5.371, 10.933, 4.725], [3.406, 3.871, 5.254], [6.18, 0.057, 8.948], [2.481, 6.597, 4.551], [7.074, 9.597, 2.873], [8.508, 3.874, 7.534], [3.907, 5.131, 9.794], [6.746, 6.117, 7.602], [10.425, 8.87, 9.947], [2.948, 9.428, 9.054], [5.975, 3.591, 6.524], [0.641, 3.333, 0.538], [5.139, 6.125, 5.303], [7.742, 9.618, 11.086], [3.022, 1.294, 4.044], [6.311, 6.163, 10.529], [9.303, 7.436, 0.726]], "O": [[7.51, 0.636, 1.295], [0.489, 8.186, 1.601], [8.762, 10.359, 8.22], [4.376, 2.285, 10.249], [8.231, 3.084, 2.729], [10.618, 4.965, 6.333], [4.55, 8.63, 6.271], [0.519, 2.129, 7.535], [3.054, 5.968, 7.085], [8.29, 7.527, 9.33], [1.205, 10.78, 2.804], [10.118, 1.805, 9.466], [4.364, 1.57, 6.357], [4.94, 10.036, 10.874], [6.241, 3.893, 0.712], [7.479, 0.829, 6.318], [3.882, 7.609, 10.942], [0.376, 8.546, 4.925], [0.185, 10.812, 8.539], [2.84, 10.813, 6.188], [4.268, 5.59, 1.216], [10.966, 10.985, 5.748], [6.21, 5.538, 2.815], [8.908, 9.532, 5.155], [10.586, 8.782, 7.162], [1.356, 5.659, 1.781], [1.857, 3.485, 3.165], [4.76, 8.403, 3.615]], "Si": [[8.912, 8.384, 10.601], [10.489, 9.482, 5.644], [6.751, 7.049, 9.075], [2.714, 0.303, 2.57], [0.313, 1.205, 8.855], [6.849, 6.194, 5.794], [3.5, 5.621, 5.472], [2.737, 5.114, 8.494], [7.98, 10.314, 1.512], [3.91, 0.401, 5.256], [8.077, 8.612, 4.037], [1.338, 1.771, 0.274], [4.62, 3.623, 9.396], [7.11, 4.577, 10.626], [5.337, 9.975, 3.317], [10.931, 0.129, 2.188], [6.409, 9.995, 10.014], [6.897, 4.371, 7.707], [9.128, 4.282, 5.982], [10.179, 9.676, 8.479], [9.704, 2.948, 3.466], [5.325, 4.529, 1.989], [4.618, 6.136, 10.918], [4.346, 3.222, 6.543], [5.196, 7.791, 5.064], [10.074, 8.363, 1.957], [4.262, 8.847, 9.879], [3.32, 3.012, 3.716], [0.832, 4.103, 2.039]]}}, "structure_relaxed_by_dft": {"cubic_cell_side_angstrom": 11.209, "positions_angstrom": {"La": [[7.958, 1.502, 8.354], [10.64, 4.118, 8.576], [5.094, 1.319, 0.962], [6.768, 9.946, 6.78], [0.571, 1.68, 5.219], [0.151, 6.212, 11.063], [9.39, 2.31, 0.609], [3.652, 0.608, 8.605], [6.9, 2.199, 4.692], [1.152, 9.983, 10.827], [2.768, 7.526, 2.485], [0.005, 6.25, 4.504], [2.292, 8.568, 6.767], [8.329, 5.601, 2.244]], "N": [[8.129, 5.324, 5.109], [4.679, 3.163, 2.759], [6.356, 3.742, 9.245], [4.029, 10.462, 2.322], [10.511, 4.322, 2.861], [9.684, 10.069, 1.946], [1.227, 5.547, 9.053], [5.814, 8.503, 9.137], [0.049, 0.626, 0.585], [9.45, 2.825, 5.13], [2.669, 1.269, 1.205], [8.751, 4.443, 10.821], [3.548, 3.496, 8.028], [9.341, 7.646, 3.333], [6.946, 7.865, 5.12], [10.408, 1.488, 3.013], [1.672, 1.294, 9.853], [5.373, 10.938, 4.693], [3.393, 3.871, 5.26], [6.176, 0.053, 8.921], [2.496, 6.635, 4.585], [7.077, 9.589, 2.858], [8.503, 3.867, 7.528], [3.888, 5.115, 9.819], [6.742, 6.108, 7.597], [10.425, 8.853, 9.929], [2.927, 9.426, 9.061], [5.97, 3.59, 6.518], [0.669, 3.363, 0.542], [5.147, 6.118, 5.301], [7.737, 9.593, 11.076], [3.012, 1.286, 4.041], [6.299, 6.152, 10.535], [9.326, 7.422, 0.714]], "O": [[7.495, 0.639, 1.267], [0.509, 8.222, 1.592], [8.764, 10.343, 8.204], [4.382, 2.266, 10.252], [8.183, 3.076, 2.734], [10.636, 4.927, 6.297], [4.563, 8.626, 6.261], [0.531, 2.147, 7.523], [3.087, 5.964, 7.106], [8.272, 7.52, 9.32], [1.183, 10.786, 2.814], [10.125, 1.819, 9.461], [4.379, 1.57, 6.332], [4.934, 10.061, 10.863], [6.208, 3.876, 0.708], [7.473, 0.831, 6.321], [3.875, 7.608, 10.96], [0.396, 8.548, 4.903], [0.184, 10.821, 8.543], [2.865, 10.794, 6.195], [4.252, 5.584, 1.245], [10.977, 10.987, 5.766], [6.221, 5.525, 2.816], [8.926, 9.524, 5.139], [10.606, 8.773, 7.148], [1.311, 5.691, 1.856], [1.841, 3.472, 3.169], [4.772, 8.38, 3.6]], "Si": [[8.913, 8.367, 10.585], [10.504, 9.484, 5.631], [6.733, 7.038, 9.067], [2.695, 0.297, 2.566], [0.329, 1.222, 8.847], [6.858, 6.191, 5.783], [3.51, 5.625, 5.482], [2.742, 5.097, 8.501], [7.973, 10.304, 1.494], [3.91, 0.397, 5.242], [8.087, 8.606, 4.015], [1.348, 1.79, 0.273], [4.614, 3.612, 9.405], [7.092, 4.565, 10.621], [5.33, 9.958, 3.298], [10.909, 0.136, 2.177], [6.41, 9.988, 10.002], [6.889, 4.364, 7.704], [9.124, 4.263, 5.972], [10.189, 9.668, 8.467], [9.66, 2.93, 3.469], [5.315, 4.517, 2.004], [4.611, 6.127, 10.934], [4.342, 3.219, 6.543], [5.203, 7.778, 5.052], [10.078, 8.368, 1.939], [4.248, 8.848, 9.887], [3.307, 3.004, 3.729], [0.811, 4.114, 2.055]]}}, "run_times": ["melt and quench on the learned potential PET-MAD-S 1.6 (with VASP's single points, to correct its pressure), 6 runs (100 to 105 atoms): 3,263 to 3,988 s each on 4 vCPUs (Intel Xeon).", "r²SCAN+rVV10 relaxation in VASP, 6 runs (100 to 105 atoms): 501 to 18,382 s each on 16 vCPUs (AMD EPYC, Intel Xeon).", "r²SCAN response to a field in VASP, 3 runs (100 to 105 atoms): 1,662 to 3,136 s each on 16 vCPUs (AMD EPYC, Intel Xeon).", "r²SCAN+rVV10 force constants in VASP, 3 runs (100 to 105 atoms): 561 to 1,096 s each on 16 vCPUs (AMD EPYC).", "r²SCAN+rVV10 elastic constants in VASP, 6 runs (100 to 105 atoms): 930 to 5,457 s each on 16 vCPUs (AMD EPYC, Intel Xeon).", "HSE06 levels in VASP, 4 runs (100 to 105 atoms): 200 to 1,364 s each on 16 vCPUs (AMD EPYC).", "r²SCAN response to a field in VASP, with no result: 292 s on 16 vCPUs (Intel Xeon).", "r²SCAN+U levels in VASP, 4 runs (100 to 105 atoms): 169 to 254 s each on 4 vCPUs (AMD EPYC).", "r²SCAN+U optical spectrum in VASP, 4 runs (100 to 105 atoms): 673 to 1,274 s each on 16 vCPUs (AMD EPYC, Intel Xeon)."]}